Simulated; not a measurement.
{"formula": "TiV3W4", "space_group": "Pmmm", "property": "relaxed structure and formation energy", "method": {"name": "r²SCAN", "program": "dft", "known_error": "On alloys and other crystals with few anions or none in our tests, it missed measured formation enthalpies by 0.05 eV per atom and volumes by 1.5% on average. Its competing phases and elements may have used any of our builds. Put on one zero, their energies agreed within 0.13 meV per atom in nine of ten, but about one magnetic run in fifty ended in another state."}, "notes": ["A learned potential took the relaxation's first steps, and DFT finished it. No distortion of lower symmetry was looked for, except any that an order of spins or orbitals brings, so the crystal may be unstable against one.", "The values with spin–orbit coupling rest on a further run, with no atom moved. All the others leave it out.", "The hull is built from a list of measured and predicted phases of these elements, in the same method. Most of those were relaxed by a learned potential and then loosely by DFT, which in a few left the potential's cell as it was.", "In our tests the cohesive energies of 22 transition metals missed by 0.4 eV per atom on average, and a compound carries its elements' errors in proportion.", "The states at the Fermi level are averaged over about 0.1 eV.", "A label such as V1 counts that element's sites, in the structure's order.", "The formation energy is relative to ω-Ti (lower in r²SCAN than its usual form), bcc V and bcc W.", "Our list of phases has no other structure of this formula, so none was compared."], "structure": {"cell": {"a": 3.084, "b": 4.391, "c": 8.719}, "sites": [["Ti", "1a", 0, 0, 0], ["V", "1c", 0, 0, 0.5], ["V", "2r", 0, 0.5, 0.2501], ["W", "1f", 0.5, 0.5, 0], ["W", "1h", 0.5, 0.5, 0.5], ["W", "2s", 0.5, 0, 0.2587]], "relaxed_in": "r²SCAN", "before_relaxation": {"source": "a calculated one from the Alexandria database", "space_group": "Pmmm", "cell": {"a": 3.108, "b": 4.395, "c": 8.779}, "sites": [["Ti", "1a", 0, 0, 0], ["V", "1c", 0, 0, 0.5], ["V", "2r", 0, 0.5, 0.2503], ["W", "1f", 0.5, 0.5, 0], ["W", "1h", 0.5, 0.5, 0.5], ["W", "2s", 0.5, 0, 0.2576]]}}, "values": {"formation_energy_eV_per_atom": -0.018, "energy_above_hull_meV_per_atom": 61, "cohesive_energy_eV_per_atom": 6.34, "band_gap_eV": 0.0, "states_at_fermi_level_per_eV_per_atom": 1.03, "unenhanced_sommerfeld_coefficient_mJ_per_K2_per_mol_of_atoms": 2.42, "density_g_per_cm3": 13.17, "volume_Å3_per_atom": 14.76, "magnetic_order": "none", "formation_energy_with_spin_orbit_eV_per_atom": -0.012, "band_gap_with_spin_orbit_eV": 0.0, "states_at_fermi_level_with_spin_orbit_per_eV_per_atom": 1.04, "dimensions_of_bonding": 3, "is_polar": false, "nearest_neighbours_Å": {"V–W": 2.61, "Ti–W": 2.68}, "neighbours": {"Ti": "8 W (4 at 2.68 and 4 at 2.73 Å), 2 Ti at 3.08 Å and 4 V at 3.09 Å", "V1": "8 W (4 at 2.61 and 4 at 2.68 Å) and 6 V (2 at 3.08 and 4 at 3.09 Å)", "V2": "8 W (4 at 2.67 and 4 at 2.68 Å), 4 V (2 at 3.08 and 2 at 3.09 Å) and 2 Ti at 3.09 Å", "W1": "4 V at 2.67 Å, 4 Ti at 2.68 Å and 6 W (2 at 3.08 and 4 at 3.15 Å)", "W2": "8 V (4 at 2.67 and 4 at 2.68 Å) and 6 W (4 at 3.04 and 2 at 3.08 Å)", "W3": "6 V (2 at 2.61 and 4 at 2.68 Å), 2 Ti at 2.73 Å and 6 W (2 at 3.04, 2 at 3.08 and 2 at 3.15 Å)"}, "lowest_mixture_of_other_formulas": [{"formula": "V4W5", "space_group": "C2/m", "share_of_atoms": 0.75, "formation_energy_eV_per_atom": -0.09, "structure_is_from": "OQMD"}, {"formula": "VW2", "space_group": "I4/mmm", "share_of_atoms": 0.125, "formation_energy_eV_per_atom": -0.096, "structure_is_from": "OQMD"}, {"formula": "Ti", "share_of_atoms": 0.125}], "energy_above_that_mixture_meV_per_atom": 61}, "notes_on_the_results": {"notes": ["No lower state came from starting with parallel or opposed spins."]}, "run_times": {"relaxation_and_ground_state": ["The learned potential PET-OMat, first guess at the structure, which DFT may not use (8 atoms): 8 s on 4 vCPUs (AMD EPYC).", "r²SCAN single point, 17 runs (8 atoms): from 7 s (288 k-points, light settings) to 19 s (270 k-points, spin-polarised, light settings) on 4 vCPUs (AMD EPYC), summing to 3.6 min.", "r²SCAN single point, 5 runs (16 atoms, spin-polarised, light settings): from 10 s (144 k-points) to 16 s (128 k-points) on 16 vCPUs (AMD EPYC), summing to 60 s.", "r²SCAN relaxation, 2 runs (8 atoms, 5 steps): 9 s (288 k-points) and 14 s (704 k-points) on 16 vCPUs (AMD EPYC).", "r²SCAN single point with band energies (8 atoms, 378 k-points, bands at 304 k-points): 8 s on 16 vCPUs (AMD EPYC).", "r²SCAN single point with density of states (8 atoms, 216 k-points, 1,728-point k-mesh for the density of states): 11 s on 16 vCPUs (AMD EPYC).", "r²SCAN+SOC single point with density of states (8 atoms, 216 k-points, 1,728-point k-mesh for the density of states): 24 s on 16 vCPUs (AMD EPYC).", "Together these used 49 vCPU-minutes."]}}